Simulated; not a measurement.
{"formula": "AgAsSe", "space_group": "Pnma", "property": "relaxed structure and formation energy", "method": {"name": "r²SCAN+rVV10", "program": "dft", "known_error": "On compounds with a large volume per atom in our tests, it missed measured formation enthalpies by 0.06 eV per atom and volumes by 1.7% on average. Its competing phases and elements may have used any of our builds. Put on one zero, their energies agreed within 0.13 meV per atom in nine of ten, but about one magnetic run in fifty ended in another state."}, "notes": ["A learned potential took the relaxation's first steps, and DFT finished it. No distortion of lower symmetry was looked for, except any that an order of spins or orbitals brings, so the crystal may be unstable against one.", "The hull is built from a list of measured and predicted phases of these elements, in the same method. Most of those were relaxed by a learned potential and then loosely by DFT, which in a few left the potential's cell as it was.", "In our tests the cohesive energies of 22 transition metals missed by 0.4 eV per atom on average, and a compound carries its elements' errors in proportion.", "The formation energy is relative to fcc Ag, grey As and trigonal Se.", "Our list of phases has no other structure of this formula, so none was compared.", "The relaxed crystal is itself among the listed phases, one from the Materials Project.", "r²SCAN+rVV10 puts Cu's and Ag's filled d levels too high, so such a compound's gap is typically 0.6 to 1.1 eV too narrow, and can close."], "caution": "Some of these results are doubtful; see the notes after them.", "values": {"formation_energy_eV_per_atom": -0.058, "energy_above_hull_meV_per_atom": 48, "cohesive_energy_eV_per_atom": 3.04, "band_gap_eV": 0.0, "states_at_fermi_level_per_eV_per_atom": 0.08, "unenhanced_sommerfeld_coefficient_mJ_per_K2_per_mol_of_atoms": 0.18, "density_g_per_cm3": 5.78, "volume_Å3_per_atom": 25.09, "magnetic_order": "none", "dimensions_of_bonding": 3, "is_polar": false, "nearest_neighbours_Å": {"As–Se": 2.37, "Ag–As": 2.56}, "neighbours": {"Ag": "1 As at 2.56 Å and 3 Se at 2.63 Å [AgAsSe₃ tetrahedron, angles 97 to 118°]", "As": "1 Se at 2.37 Å, 2 As at 2.55 Å and 1 Ag at 2.56 Å", "Se": "1 As at 2.37 Å and 3 Ag at 2.63 Å"}, "shortest_distances_of_other_pairs_Å": {"Ag–Ag": 3.94}, "lowest_mixture_of_other_formulas": [{"formula": "Ag3AsSe3", "space_group": "Pnma", "share_of_atoms": 0.778, "formation_energy_eV_per_atom": -0.136}, {"formula": "As", "share_of_atoms": 0.222}], "energy_above_that_mixture_meV_per_atom": 48}, "structure": {"cell": {"a": 12.335, "b": 3.944, "c": 6.188}, "sites": [["Ag", "4c", 0.1579, 0.25, 0.0788], ["As", "4c", 0.0121, 0.25, 0.3721], ["Se", "4c", 0.3404, 0.25, 0.2985]], "relaxed_in": "r²SCAN+rVV10", "before_relaxation": {"source": "a calculated one from the Materials Project", "space_group": "Pnma", "cell": {"a": 12.529, "b": 4.056, "c": 6.266}, "sites": [["Ag", "4c", 0.1581, 0.25, 0.0782], ["As", "4c", 0.0106, 0.25, 0.3713], ["Se", "4c", 0.34, 0.25, 0.3016]]}}, "notes_on_the_results": {"notes": ["The states at the Fermi level are averaged over about 0.1 eV. Its bands overlap so little that this average may be what gives it most of them, so they and the Sommerfeld coefficient are only rough.", "Through its 3 Se, Ag shares corners with 6 Ag (Ag–Se–Ag 97 to 110°). That count leaves out As.", "No lower state came from starting with parallel spins.", "It has no gap, as the valence and conduction bands overlap, by at least 0.09 eV."]}, "run_times": {"relaxation_and_ground_state": ["The learned potential PET-MAD, first guess at the structure, which DFT may not use (12 atoms): 13 s on 4 vCPUs (AMD EPYC).", "r²SCAN+rVV10 single point, 4 runs (12 atoms): from 9 s (96 k-points, light settings) to 32 s (288 k-points) on 4 vCPUs, summing to 71 s.", "r²SCAN+rVV10 single point (12 atoms, 96 k-points, spin-polarised, light settings): 11 s on 16 vCPUs (Intel Xeon).", "r²SCAN+rVV10 relaxation (12 atoms, 150 k-points, 7 steps): 16 s on 16 vCPUs (AMD EPYC).", "r²SCAN+rVV10 single point with band energies, 3 runs (12 atoms, 160 k-points): from 20 s (bands at 40 k-points) to 59 s (bands at 22 k-points) on 4 vCPUs, summing to 1.9 min.", "r²SCAN+rVV10 single point with band energies (12 atoms, 160 k-points, bands at 450 k-points): 30 s on 16 vCPUs (AMD EPYC).", "Together these used 28 vCPU-minutes."]}}